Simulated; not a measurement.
{"formula": "Y3NiSn5", "space_group": "P-62m", "property": "orbital make-up of the electronic states", "method": {"name": "r²SCAN, with Löwdin's projections of the states", "program": "our DFT code", "known_error": "In our tests on 61 crystals, our DFT code and VASP agreed within 0.05 eV on a centre and 1 point on a share nine times in ten, but another choice of orbitals often changes a share by 10 to 60% of itself, and typically moves a centre by 0.1 eV, or by 0.3 for an early metal's d and 0.7 for a metal's p."}, "notes": ["Our DFT code projects the states on free atoms' orbitals, made orthogonal by Löwdin's method, and our own script averages over energy, so counts and shares are approximate.", "A shell's centre is the mean energy of the middle 80% of its filled states, over all its element's atoms, and its marks are the means around their 10% and 90% points. Its count includes its share of the bonds, so a formally empty shell has one too.", "Energies are from the Fermi level, and states are counted down to −12 eV, or −17 for Y 4d, Sn 5s and Sn 5p. A shell may have gaps between its marks, so its centre is a mean and needn't be a level. Weight in a distant band can pull a mark far out, and the centre too.", "Densities of states are of both spins, and are converged to about 5%, except beside narrow peaks and in dips. Those at the Fermi level are averaged over about 0.1 eV, so beside a steep edge they take in its tail.", "The rest of the states lies in shells that aren't named, such as most elements' outer s, or in no orbital, as between the atoms. Most metals' empty p shells aren't projected on, so their neighbours' counts and shares take in part of that weight.", "The d shell of Y is wide enough to take in part of the neighbours' states, so its weight in the filled states and at the Fermi level can be too high.", "These states are calculated without spin–orbit coupling, which would split Sn 5p."], "values": {"filled_shells": {"Y 4d": {"electrons_per_atom": 2.2, "centre_eV": -2.48, "lower_mark_eV": -7.3, "upper_mark_eV": -0.3}, "Ni 3d": {"electrons_per_atom": 9.0, "centre_eV": -1.93, "lower_mark_eV": -2.9, "upper_mark_eV": -0.8}, "Sn 5s": {"electrons_per_atom": 1.4, "centre_eV": -7.67, "lower_mark_eV": -10.1, "upper_mark_eV": -2.5}, "Sn 5p": {"electrons_per_atom": 2.8, "centre_eV": -3.23, "lower_mark_eV": -7.2, "upper_mark_eV": -1.0}}, "states_at_the_fermi_level_per_eV_per_atom": 0.63, "mean_states_per_eV_per_atom_in_ranges_from_the_fermi_level": {"−1.5 to 0 eV": 0.49, "−0.3 to 0 eV": 0.54, "0 to 0.3 eV": 0.64, "0 to 1.5 eV": 0.64}, "shares_at_the_fermi_level_percent": {"Y 4d": 45, "Sn 5p": 30, "Ni 3d": 9, "Sn 5s": 8, "the rest": 7}, "states_at_the_fermi_level_per_eV_per_atom_of_its_element": {"Y 4d": 0.86, "Ni 3d": 0.53, "Sn 5s": 0.096, "Sn 5p": 0.35}}, "structure": {"cell": {"a": 7.752, "c": 4.223}, "sites": [["Y", "3f", 0.3748, 0, 0], ["Ni", "1a", 0, 0, 0], ["Sn", "2d", "1/3", "2/3", 0.5], ["Sn", "3g", 0.7679, 0, 0.5]], "relaxed_in": "r²SCAN", "starting_structure": "a calculated one from the Alexandria database"}, "ground_state": {"method": "r²SCAN", "program": "our DFT code", "energy_above_hull_meV_per_atom": 107, "magnetic_order": "none"}, "notes_on_the_results": {"notes": ["Within 1.5 eV of the Fermi level the density of states, per eV and atom and averaged over about 0.1 eV, is highest (0.96) at +1.35 eV. Within 1.5 eV of the Fermi level it is lowest (0.27) at −1.20 eV."]}, "run_times": {"this_property": ["Our DFT code, r²SCAN single point with density of states (9 atoms, 324 k-points, 1,600-point k-mesh for the density of states): 32 s on 16 vCPUs (Intel Xeon)."]}}